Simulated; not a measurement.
{"formula": "Mg3MoN4", "space_group": "Pmn2_1", "property": "point defect", "of": {"defect": "interstitial H"}, "method": {"name": "HSE06 supercell at one k-point, with the atoms held where r²SCAN left them after a search in PBEsol, and corrected for its size", "program": "VASP 6.6.1, with our DFT code for the band gap and the permittivities, and pydefect 0.10.1 for the correction", "known_error": "Hydrogen's levels were 0.09 eV from measured ones on average in eight semiconductors, though in wide gaps it came out deep where a shallow state is also seen."}, "notes": ["Charges from +1 to −1 were calculated, in a supercell of 64 atoms whose images lie 10.3 Å apart. There, at one mean-value k-point, away from Γ, VASP relaxed eleven defect structures with PBEsol, and then, with r²SCAN, the best at each charge that the defect held. A relaxation stops, often at its first step in the second functional, once it is predicted to gain under 4 meV more in the first or 8 meV in the second, and that gain is counted. One that runs out of steps may have up to 50 meV left. The size correction (after Kumagai and Oba) uses a static permittivity of 8.6 to 10.8 by axis.", "Only its likeliest places were calculated, so a lower one may have been missed. Only the nearest neighbours are listed, so longer bonds may be left out.", "The remaining notes are on the crystal's structure and ground state.", "The gap in r²SCAN is typically 20 to 30% too narrow, by our tests."], "caution": "Some of these results are doubtful; see the notes after them.", "structure": {"cell": {"a": 6.726, "b": 5.816, "c": 5.229}, "sites": [["Mg", "2a", 0, 0.1612, 0], ["Mg", "4b", 0.2476, 0.3309, 0.4993], ["Mo", "2a", 0, 0.8293, 0.4906], ["N", "2a", 0, 0.1351, 0.5969], ["N", "2a", 0, 0.8266, 0.1381], ["N", "4b", 0.2305, 0.6774, 0.5976]], "relaxed_in": "r²SCAN", "starting_structure": "a calculated one from the Materials Project"}, "values": {"host_band_gap_eV": 4.25, "stable_charges": [1, -1], "further_charges_may_be_stable": true, "transition_levels": [{"charges": "+1/-1", "above_valence_band_eV": 3.03, "below_conduction_band_eV": 1.23}]}, "ground_state": {"method": "r²SCAN", "program": "our DFT code", "energy_above_hull_meV_per_atom": 0, "magnetic_order": "none"}, "notes_on_the_results": {"notes": ["VASP then ran HSE06 on three of the defect's structures and on the perfect cell, with the atoms held. Those are the states that were stable in r²SCAN or might become so, and the hybrid hasn't tested any other charge. The valence-band top is the perfect cell's highest level, moved by r²SCAN's step from its k-point to the true top, and the gap of 4.3 eV is HSE06's by our DFT code.", "As the Fermi level rises through the gap, the defect's charge goes from +1 to −1. (+1/−1) lies 3.03 eV above the valence-band top and 1.23 eV below the conduction-band bottom. It takes more than one electron at once, but there the charge 0 lies 0.09 eV higher, so near that a negative U isn't shown.", "Counting from the valence-band top, the study from r²SCAN's energies, in the same gap, has (+1/−1) at 2.95 eV.", "At a charge of +1, it has 1 N at 1.04 Å. At a charge of −1, it has 2 Mg at 1.92 Å and 1 Mo at 2.12 Å.", "HSE06 often makes so wide a gap too narrow, by a few tenths of an eV or, in the widest, by over 2 eV, so levels may lie further from one edge or both than is given, and one just inside the true gap may be missed.", "The remaining notes are on the crystal's structure and ground state.", "Learned potentials relaxed some other structures of this formula and put them higher, and DFT didn't calculate them, so one may still be lower."]}, "run_times": {"this_property": ["Our DFT code, r²SCAN single point (16 atoms, 48 k-points): 7 s on 4 vCPUs (AMD EPYC 9R45).", "Our DFT code, HSE06 single point with band energies (16 atoms, 36 k-points, bands at 6 k-points): 66 s on 16 vCPUs (AMD EPYC).", "Our DFT code, r²SCAN single point with band energies (16 atoms, 108 k-points, bands at 4 k-points): 15 s on 4 vCPUs (AMD EPYC).", "Our DFT code, r²SCAN DFPT Γ-point phonons, permittivity and Born charges with their ground state (16 atoms, 48 k-points, further k-points of its own for the field's response): 91 s on 4 vCPUs (Intel Xeon 6975P-C).", "pydefect, finite-size charge corrections, 13 runs: 2 to 3 s each on 4 vCPUs (AMD EPYC), summing to 28 s.", "Its runs, timed or not, include those on the perfect crystal, and the semilocal search for the defect's structures."]}}